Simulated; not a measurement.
{"formula": "Cu2ZnSiSe4", "space_group": "Pmn2_1", "property": "point defect", "of": {"defect": "Zn on Cu's site"}, "method": {"name": "HSE06 supercell at one k-point, with the atoms relaxed from where r²SCAN left them after a search in PBEsol, and corrected for its size, with r²SCAN's changes of energy in a larger supercell of 160 atoms", "program": "VASP 6.6.1, with our DFT code for the band gap and the permittivities, and pydefect 0.10.1 for the correction", "known_error": "This sort of defect wasn't checked systematically, but donors' levels deeper than 0.1 eV were 0.3 eV from measured ones on average, and anion vacancies' 0.5 eV; those tests had no larger supercell and no relaxation in the hybrid."}, "notes": ["Charges from +1 to −1 were calculated, in a supercell of 64 atoms whose images lie 12.1 Å apart. There, at one mean-value k-point, away from Γ, VASP relaxed 13 defect structures with PBEsol, and then, with r²SCAN, the best at each charge that the defect held. A relaxation stops, often at its first step in the second functional, once it is predicted to gain under 4 meV more in the first or 8 meV in the second, and that gain is counted. One that runs out of steps may have up to 50 meV left. The size correction (after Kumagai and Oba) uses a static permittivity of 9.5 to 10.4 by axis.", "Only the nearest neighbours are listed, so longer bonds may be left out.", "A shallow level's depth isn't the hybrid's own, since the model takes its mass and permittivity from the study in r²SCAN.", "The remaining notes are on the crystal's structure and ground state.", "r²SCAN puts Cu's and Ag's filled d levels too high, so such a compound's gap is typically 0.6 to 1.1 eV too narrow, and can close."], "caution": "Some of these results are doubtful; see the notes after them.", "structure": {"cell": {"a": 7.738, "b": 6.772, "c": 6.452}, "sites": [["Cu", "4b", 0.2478, 0.1732, 0], ["Zn", "2a", 0, 0.3484, 0.4898], ["Si", "2a", 0, 0.6687, 0.9899], ["Se", "2a", 0, 0.3493, 0.8726], ["Se", "2a", 0, 0.6813, 0.3471], ["Se", "4b", 0.2399, 0.8369, 0.8703]], "relaxed_in": "r²SCAN", "starting_structure": "a calculated one from the Materials Project"}, "values": {"host_band_gap_eV": 1.75, "stable_charges": [1, 0], "transition_levels": [{"charges": "+1/0", "above_valence_band_eV": 1.73, "below_conduction_band_eV": 0.02, "kind": "shallow donor"}]}, "ground_state": {"method": "r²SCAN", "program": "our DFT code", "energy_above_hull_meV_per_atom": 4, "magnetic_order": "none"}, "notes_on_the_results": {"notes": ["VASP then relaxed the perfect cell and four of the defect's structures in HSE06, on the same lattice. The perfect cell's atoms moved by up to 0.02 Å, which gained 0.09 eV, and the defect's structures were given the same moves beforehand. The valence-band top is the perfect cell's highest level, moved by r²SCAN's step from its k-point to the true top. The gap of 1.75 eV is HSE06's by our DFT code on r²SCAN's structure, plus the 0.07 eV by which relaxing widened it at the cell's k-point.", "With r²SCAN, VASP also relaxed the states that are stable or nearly so in a larger supercell, of 160 atoms whose images lie 15.5 Å apart, and corrected them likewise. That changed their energies by −0.01 eV at +1. HSE06 wasn't run in that cell, and its energies at those charges are given the same changes.", "As the Fermi level rises through the gap, the defect's charge goes from +1 to 0. (+1/0) is shallow: no deeper state of its electron was found, and a hydrogen-like model with a calculated band mass of 0.16 free-electron masses binds it by roughly 0.021 eV. No negative state was found to be stable in the gap (though the crossing (+1/−1) lies only 0.23 eV inside the conduction band).", "Counting from the valence-band top, the study from r²SCAN's energies, in HSE06's gap of 1.68 eV on r²SCAN's structure, has (+1/0) shallow, about 0.021 eV from the conduction-band bottom by a hydrogen-like model.", "At a charge of +1, it has 4 Se at 2.43 to 2.46 Å, where Cu had 4 Se at 2.40 to 2.44 Å.", "At a charge of −1 it can rearrange, but the best such structure that was found misses being stable by 0.48 eV where it comes nearest: it has 1 Si at 2.44 Å, 3 Se at 2.49 to 2.62 Å and 1 Cu at 2.76 Å, where Cu had 4 Se at 2.40 to 2.44 Å (of which 1 Se is now 3.65 Å away), and lies 1.4 Å off the site.", "The defect's own relaxation in HSE06 gained 0.01 eV at +1, 0.02 eV at 0 and 0.02 eV at −1.", "At a charge of −1 the extra electrons spread widely from each of the search's usual starting structures that settled in PBEsol, whose conduction band lies too low. So four distorted starting structures were relaxed again at a k-point where that band lies 0.60 eV higher. The lowest structure that kept those electrons localised was relaxed in r²SCAN at the usual k-point, and kept them there too.", "These further numbers aren't settled. Another state at a charge of 0 isn't counted, since some of the charge is in a band. If it is counted, then by HSE06's own states, at +1, 0 and −1, (+1/0) lies 0.23 eV inside the conduction band. The energy of so spread an electron depends on the cell. At its one k-point, the perfect crystal's lowest empty level lies 0.56 eV above the conduction-band bottom, and the electron gains up to 0.10 eV by exchange with itself.", "Another form of this crystal is 4 meV per atom lower, so this one may be unstable to a distortion that this supercell can't hold."]}, "run_times": {"this_property": ["Our DFT code, r²SCAN single point (16 atoms, 36 k-points): 20 s on 4 vCPUs (AMD EPYC).", "Our DFT code, HSE06 single point with band energies (16 atoms, 54 k-points, bands at 3 k-points): 4.3 min on 16 vCPUs (AMD EPYC).", "Our DFT code, r²SCAN single point with band energies (16 atoms, 54 k-points, bands at 4 k-points): 31 s on 4 vCPUs (Intel Xeon).", "Our DFT code, r²SCAN DFPT Γ-point phonons, permittivity and Born charges with their ground state (16 atoms, 72 k-points, further k-points of its own for the field's response): 24 min on 4 vCPUs (Intel Xeon Platinum 8259CL).", "pydefect, finite-size charge corrections, 16 runs: 2 to 4 s each on 4 vCPUs, summing to 41 s.", "Its runs, timed or not, include those on the perfect crystal, and the semilocal search for the defect's structures."]}}